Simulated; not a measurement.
{"formula": "C3H4AgN3", "space_group": "Pna2_1", "property": "spin–orbit splittings at the band edges", "method": {"name": "r²SCAN with spin–orbit coupling", "program": "dft", "known_error": "In our tests on 11 semiconductors with no atom heavier than tellurium, r²SCAN's split-off energies were typically 5% under the measured ones (in Carrier and Wei, arXiv:cond-mat/0403409), while its gaps are usually too narrow, and its spin splittings have had only one test against measurement (Sakano et al., arXiv:1205.3005)."}, "notes": ["The bands, and so the gap, were made self-consistent with spin–orbit coupling, with no atom moved.", "Coordinates of k are in the reciprocal axes of the conventional cell.", "The remaining notes are on the crystal's structure and ground state.", "The gap in r²SCAN+rVV10 is typically 20 to 30% too narrow, by our tests."], "structure": {"cell": {"a": 11.099, "b": 11.024, "c": 3.505}, "sites": [["Ag", "4a", 0.1149, 0.0998, 0], ["C", "4a", 0.0702, 0.6379, 0.345], ["C", "4a", 0.1316, 0.7443, 0.5128], ["C", "4a", 0.236, 0.3598, 0.2431], ["N", "4a", 0.0765, 0.8478, 0.5953], ["N", "4a", 0.1627, 0.9233, 0.7435], ["N", "4a", 0.25, 0.7473, 0.6023], ["H", "4a", 0.014, 0.3334, 0.7122], ["H", "4a", 0.0494, 0.5699, 0.5627], ["H", "4a", 0.1284, 0.5954, 0.1331], ["H", "4a", 0.1518, 0.3954, 0.347]], "relaxed_in": "r²SCAN+rVV10", "starting_structure": "a measured one from the Crystallography Open Database"}, "values": {"r²SCAN_gap_without_the_coupling_eV": 4.02, "r²SCAN_gap_with_the_coupling_eV": 3.92, "valence_top_at": "zone-boundary point k = (0, 0.5, 0.5)", "conduction_bottom_at": "Γ", "valence_spin_splitting_meV": 0, "valence_spin_splitting_coefficient_α_eV_Å": "under 0.05", "conduction_spin_splitting_meV": 0, "conduction_spin_splitting_coefficient_α_eV_Å": "under 0.05"}, "ground_state": {"method": "r²SCAN+rVV10", "program": "dft", "energy_above_hull_meV_per_atom": 216, "magnetic_order": "none"}, "notes_on_the_results": {"notes": ["Without the coupling, neither edge is a threefold level that lies clear of the other bands, so no split-off energy is given.", "Spins at the valence edge: the band's two branches lie within 1 meV of each other. Near the zone-boundary point k = (0, 0.5, 0.5) they have no splitting that is linear in k, or one with a coefficient under 0.05 eV Å. The fit gives about 0.029, which is too small to be resolved here.", "Spins at the conduction edge: the band's two branches lie within 1 meV of each other. Near Γ they have no splitting that is linear in k, or one with a coefficient under 0.05 eV Å. The fit gives about 0.007, which is too small to be resolved here.", "The remaining notes are on the crystal's structure and ground state.", "Its volume ends 8% smaller and its cell's c ends 8% shorter than in the measured structure from which it began."]}, "run_times": {"this_property": ["r²SCAN single point (44 atoms, 24 k-points): 23 s on 4 vCPUs (AMD EPYC).", "r²SCAN single point (44 atoms, 108 k-points): 26 s on 16 vCPUs (AMD EPYC).", "r²SCAN single point with band energies, 2 runs (44 atoms, 24 k-points): 16 s (bands at 26 k-points) and 34 s (bands at 63 k-points) on 16 vCPUs (AMD EPYC).", "r²SCAN+SOC single point with band energies (44 atoms, 24 k-points, with a search for the band edges over many further k-points): 2.4 min on 16 vCPUs (AMD EPYC).", "Together these used 60 vCPU-minutes."]}}